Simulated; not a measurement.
{"formula": "NaPrSe2", "space_group": "R-3m", "property": "orbital make-up of the electronic states", "method": {"name": "r²SCAN+rVV10, with Löwdin's projections of the states", "program": "our DFT code", "known_error": "In our tests on 61 crystals, our DFT code and VASP agreed within 0.05 eV on a centre and 1 point on a share nine times in ten, but another choice of orbitals often changes a share by 10 to 60% of itself, and typically moves a centre by 0.1 eV, or by 0.3 for an early metal's d and 0.7 for a metal's p."}, "notes": ["Our DFT code projects the states on free atoms' orbitals, made orthogonal by Löwdin's method, and our own script averages over energy, so counts and shares are approximate.", "A shell's centre is the mean energy of the middle 80% of its filled states, over all its element's atoms, and its marks are the means around their 10% and 90% points. Its count includes its share of the bonds, so a formally empty shell has one too.", "Energies are from the valence-band top, and states are counted down to −17 eV. A shell may have gaps between its marks, so its centre is a mean and needn't be a level. Weight in a distant band can pull a mark far out, and the centre too.", "The shares of the highest filled and the lowest empty state are means over any states that are degenerate with them. Those within 0.3 eV can differ, since a flatter band nearby can outweigh that state.", "The rest of the states lies in shells that aren't named, such as most elements' outer s, or in no orbital, as between the atoms. Most metals' empty p shells aren't projected on, so their neighbours' counts and shares take in part of that weight.", "The d shell of Pr is wide enough to take in part of the neighbours' states, so its weight in the filled states can be too high.", "These states are calculated without spin–orbit coupling, which would split Se 4p.", "The remaining notes are on the crystal's structure and ground state.", "Pr is calculated as trivalent, with its 4f electrons held in the core, so their moment and levels are left out. Its PAW file is pslibrary's, regenerated with an added f projector that was set by agreement with VASP.", "The gap in r²SCAN+rVV10 is usually too narrow, but the 4f levels that are left out, above all Pr's and Tb's, can really lie inside a wide gap, and make the real one narrower still."], "values": {"filled_shells": {"Pr 5d": {"electrons_per_atom": 1.8, "centre_eV": null, "lower_mark_eV": null, "upper_mark_eV": -1.0}, "Se 4p": {"electrons_per_atom": 4.8, "centre_eV": -1.43, "lower_mark_eV": -2.5, "upper_mark_eV": -0.5}}, "shares_within_0.3_eV_of_the_valence_band_top_percent": {"Se 4p": 96, "Pr 5d": 2, "the rest": 2}, "shares_within_0.3_eV_of_the_conduction_band_bottom_percent": {"Pr 5d": 82, "Se 4p": 10, "the rest": 8}, "shares_of_the_highest_filled_state_percent": {"Se 4p": 98, "the rest": 2}, "shares_of_the_lowest_empty_state_percent": {"Pr 5d": 84, "Se 4p": 8, "the rest": 8}}, "structure": {"cell": {"a": 4.282, "c": 20.653}, "sites": [["Na", "3a", 0, 0, 0], ["Pr", "3b", 0, 0, 0.5], ["Se", "6c", 0, 0, 0.2474]], "relaxed_in": "r²SCAN+rVV10", "starting_structure": "a calculated one from the Materials Project"}, "ground_state": {"method": "r²SCAN+rVV10", "program": "our DFT code", "energy_above_hull_meV_per_atom": 0, "magnetic_order_without_4f_moments": "none"}, "notes_on_the_results": {"notes": ["Part of Pr 5d lies far down, among the s bands, which pull its lower mark down to −9.4 eV, and can pull its centre too, which comes out at −2.34 eV, so neither is given as a value."]}, "run_times": {"this_property": ["Our DFT code, r²SCAN+rVV10 single point with density of states (4 atoms, 7×7×7 k-mesh, 15×15×15 k-mesh for the density of states): 7 s on 16 vCPUs (AMD EPYC)."]}}